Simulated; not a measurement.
{"formula": "ScIr6Al5", "space_group": "Immm", "property": "optical response and colour of a metal", "method": {"name": "r²SCAN", "program": "dft", "known_error": "In our tests on 21 metals, its reflectance near 633 nm missed the measured one by 4 percentage points in the median, but by 19 to 28 in copper, TiN and AuAl₂, and in an earlier test by 38 in VN."}, "notes": ["The spectrum is that of independent particles, without local fields or spin–orbit coupling. The free electrons' damping isn't calculated, but taken as 0.1 eV. The transitions between bands are smeared by 0.1 eV, and their lifetimes, which would smooth peaks and dips, are left out.", "A reflectance is a flat surface's at normal incidence, and the colour is that of its mirror reflection in daylight. They and ε are means over polarisations. The film is free-standing and has that mean ε, and the sunlight is AM1.5G. The sphere is far smaller than the wavelength, and a value for a range is a mean over photon energy.", "The lowest plasmon is taken as the first energy at which ε₁ rises through zero with an ε₂ under 2, or under 5 if that zero is sharp. The strongest peak of energy loss can lie far higher. Over 8 eV ε₁ often grazes zero, so the plasmon can be many eV wide, and another zero could have counted. Its energy hasn't been tested against measurement."], "structure": {"cell": {"a": 4.282, "b": 6.07, "c": 12.833}, "sites": [["Sc", "2a", 0, 0, 0], ["Ir", "4h", 0, 0.2396, 0.5], ["Ir", "8l", 0, 0.2551, 0.1701], ["Al", "2d", 0.5, 0, 0.5], ["Al", "4i", 0, 0, 0.3323], ["Al", "4j", 0.5, 0, 0.165]], "relaxed_in": "r²SCAN", "starting_structure": "a calculated one from the Alexandria database"}, "values": {"unscreened_plasma_energy_of_free_electrons_eV": 3.41, "least_unscreened_plasma_energy_over_polarisations_eV": 3.22, "polarisation_of_plasmon_and_onset": "along b", "lowest_plasmon_eV": 20.07, "interband_onset_eV": null, "reflectance_percent": {"450 nm": 42, "550 nm": 44, "633 nm": 46, "650 nm": 46}, "permittivity_at_633_nm": {"ε1": 4.6, "ε2": 16}, "interband_ε2": {"0.5 eV": 38, "0.75 eV": 42, "1 eV": 29, "1.25 eV": 23, "1.5 eV": 18, "2 eV": 15, "3 eV": 13, "5 eV": 10}, "colour_CIELAB": {"L*": 72, "a*": 0, "b*": 2, "C*": 2}, "sunlight_absorbed_by_an_opaque_piece_percent": 50, "daylight_through_a_10_nm_film_percent": 30, "width_of_hyperbolic_range_eV": 0.0, "absorption_of_a_small_sphere_in_water_um2_per_um3": {"400 to 700 nm": 13, "700 to 1350 nm": 6.2}, "mean_interband_ε2_from_800_to_2500_nm": 30}, "ground_state": {"method": "r²SCAN", "program": "dft", "energy_above_hull_meV_per_atom": 3, "magnetic_order": "none"}, "notes_on_the_results": {"notes": ["The free electrons' plasma energy is 3.41 eV (3.3 along a, 3.7 along b and 3.2 along c). The plasmon is given for light polarised along b, where the crystal conducts best. That polarisation's ε₁ first rises through zero at 1.24 eV, but with an ε₂ of 20 that is too damped to count as a plasmon. The lowest zero that is sharp, or has little loss, is the plasmon at 20.07 eV.", "Up to 8 eV, the mean ε₂ of the transitions between bands has a local peak of 43 at 0.7 eV. For light polarised along b, the ε₂ of the transitions between bands is already over 1 at 0.3 eV, the lowest energy that is looked at, so no onset is given. A clear window, in which it stays under 1 just above the plasmon, is looked for only where the plasmon lies under 5 eV.", "At 633 nm, depending on the polarisation, it reflects 46% along a, 43% along b and 48% along c, a contrast of 4 points by the unrounded values.", "The absorption of a small sphere of it in water has no strong, clear peak between 0.5 and 5 eV, but rises to 44 μm² per μm³ by 5 eV. The sphere's plasmon needs ε₁ near −3.5 and a small ε₂.", "From 0.44 eV to 1.23 eV, ε₁ is negative for one polarisation and positive for another, and that is the widest of several such stretches. But to count as hyperbolic it has to be larger in size than ε₂ in both, and no such range is 0.05 eV wide. Within that stretch it comes nearest at 0.57 eV, where ε is 8.7 + 52i along a, −8.4 + 42i along b and 9.0 + 48i along c."]}, "run_times": {"this_property": ["r²SCAN single point with independent-particle optics (12 atoms, 360 k-points, 180-point k-mesh for the optics, 153 bands, k·p interpolation between the k-points): 2.5 min on 4 vCPUs (AMD EPYC)."]}}